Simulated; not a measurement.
{"formula": "CuInGeS4", "space_group": "I-4", "property": "piezoelectric response", "method": {"name": "r²SCAN, from the Berry phases and stresses of strained cells, the Born charges and the vibrations at Γ, at 0 K", "program": "dft", "known_error": "In our tests of r²SCAN on three crystals like wurtzite, d₃₃ was 2 to 20% from the measured one, and a soft crystal's coefficients, or those whose electrons' and atoms' parts largely cancel, can be much further off."}, "notes": ["The coefficients are the independent ones of one domain, in Voigt's notation, with x along a and y in the plane of a and b. e is for a held strain, and d for a free crystal. Both change sign in the inverted crystal.", "The remaining notes are on the crystal's structure and ground state.", "r²SCAN puts Cu's and Ag's filled d levels too high, so such a compound's gap is typically 0.6 to 1.1 eV too narrow, and can close."], "values": {"largest_longitudinal_e_C_per_m2": 0.25, "largest_longitudinal_d_pC_per_N": 4.7, "largest_shear_d_pC_per_N": 15.0, "size_of_hydrostatic_d_pC_per_N": 0.0, "largest_longitudinal_g_mV_m_per_N": 54.8, "largest_thickness_coupling_k2_percent": 0.9, "largest_shear_thickness_coupling_k2_percent": 2.5, "largest_clamped_film_e31f_C_per_m2": 0.34, "largest_harvesting_figure_GPa": 1.3, "e_C_per_m2": {"e14": 0.12, "e15": 0.12, "e31": 0.14, "e36": 0.31}, "d_pC_per_N": {"d14": 3.4, "d15": 3.4, "d31": 4.3, "d36": 12.3}, "elastic_constants_GPa": {"C11": 62.7, "C12": 25.9, "C13": 39.1, "C33": 64.5, "C44": 34.7, "C66": 26.1, "C16": -1.5}}, "structure": {"cell": {"a": 5.573, "c": 10.092}, "sites": [["Cu", "2a", 0, 0, 0], ["In", "2b", 0, 0, 0.5], ["Ge", "2c", 0, 0.5, 0.25], ["S", "8g", 0.2264, 0.2444, 0.1342]], "relaxed_in": "r²SCAN", "starting_structure": "a calculated one from the Materials Project"}, "ground_state": {"method": "r²SCAN", "program": "dft", "energy_above_hull_meV_per_atom": 0, "magnetic_order": "none"}, "notes_on_the_results": {"notes": ["The longitudinal e is largest in size along (x, y, z) = (0.72, 0.38, 0.58), at +0.25 C/m². Of that, −0.50 comes from the electrons with the atoms held, and +0.75 from the atoms' shifts.", "A plate's most nearly longitudinal thickness vibration has a coupling k² of up to 0.9%, with the plate's normal along (x, y, z) = (0.76, 0.37, 0.53). Along it, the static permittivity with the cell held is 9.4, and the stiffness against stretching is 83 GPa. A shear thickness vibration's k² is up to 2.5%, with the normal along (x, y, z) = (0.24, 0.72, 0.66). Its motion is along (x, y, z) = (0.96, −0.26, −0.10), with an e of 0.24 C/m² in size and a stiffness at zero field of 27.5 GPa. The static permittivity along that normal is 9.6.", "In a film that its substrate holds in the plane, the transverse coefficient e₃₁,f, which is the charge on its faces for a stretch in the plane, is up to 0.34 C/m² in size, with the film's normal along c. With that normal, e₃₁,f is −0.34 C/m² for a stretch along (x, y, z) = (−0.54, 0.84, 0.00), against +0.34 for one across that. Of the −0.34, +0.51 comes from the electrons with the atoms held, and −0.85 from the atoms' shifts, to which the vibration at 357 cm⁻¹ (75% S and 25% Ge, by kinetic energy) gives −0.43. The harvesting figure e₃₁,f²/ε is up to 1.3 GPa, with the normal along c, where the film's relative permittivity is 10.2.", "In size, the largest longitudinal d is 4.7 pC/N, along (x, y, z) = (0.74, 0.35, 0.58). The largest voltage coefficient g of a plate with electrodes on its faces, which is d over the free crystal's permittivity, both along its normal, is 54.8 mV m/N, along (x, y, z) = (0.75, 0.36, 0.56). The largest shear coefficient of any cut is 15.0 pC/N in size, with the field along c, and the shear in the plane normal to the field. The crystal isn't polar, so an equal pressure on all sides gives no polarisation."]}, "run_times": {"this_property": ["r²SCAN DFPT Γ-point phonons, permittivity and Born charges with their ground state (7 atoms, 5×5×5 k-mesh, further k-points of its own for the field's response): 27 s on 16 vCPUs (AMD EPYC).", "r²SCAN single point with Berry-phase polarisation, 5 runs (7 atoms, 6×6×6 k-mesh): 11 to 26 s each on 4 vCPUs (AMD EPYC), summing to 95 s.", "Together these used 14 vCPU-minutes."]}}